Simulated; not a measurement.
{"formula": "K3Ce3MgSe8", "space_group": "R-3m", "property": "Bader charges", "method": {"name": "r²SCAN+rVV10, with Bader's analysis of the density", "program": "our DFT code", "known_error": "In our tests on over 100 crystals, our DFT code's and VASP's mean charges of an element differed by 0.01 e in the median, and by about 0.3 e at most, in perchlorates, where our DFT code's match a calculation with all the electrons."}, "notes": ["A Bader charge is not an oxidation state: in a salt it's usually smaller, and in an alloy it also counts how the atoms share the space.", "Our own script averages the atoms' charges, and gives any maximum of the density on a bond between two like atoms of a non-metal or metalloid to those atoms.", "Electrons between the atoms, as in an electride, count as an atom's unless the density has a maximum there.", "The remaining notes are on the crystal's structure and ground state.", "r²SCAN leaves the 4f electron of trivalent Ce at the Fermi level, which can make an insulator a metal. A partly filled 4f shell has several states in r²SCAN, and a calculation can end in one that is up to 0.1 eV per atom above the lowest.", "r²SCAN+rVV10 can give a metal moments that are too large, or that the real one lacks, and can choose the wrong order."], "caution": "The crystal's structure or ground state is in some doubt; see the notes after the results.", "values": {"mean_charges_e": {"K": 0.81, "Ce": 1.86, "Mg": 1.69, "Se": -1.21}, "mean_basin_volumes_Å3": {"K": 22.1, "Ce": 20.0, "Mg": 6.6, "Se": 40.2}}, "structure": {"cell": {"a": 8.382, "c": 22.835}, "sites": [["K", "9d", 0.5, 0, 0.5], ["Ce", "9e", 0.5, 0, 0], ["Mg", "3a", 0, 0, 0], ["Se", "6c", 0, 0, 0.2624], ["Se", "18h", 0.164, 0.836, 0.0666]], "relaxed_in": "r²SCAN+rVV10", "starting_structure": "a calculated one from the Alexandria database"}, "ground_state": {"method": "r²SCAN+rVV10", "program": "our DFT code", "energy_above_hull_meV_per_atom": 67, "magnetic_order": "ferromagnetic", "kind_of_order_is_decided_in_this_method": false}, "notes_on_the_results": {"notes": ["The remaining notes are on the crystal's structure and ground state.", "The magnetic order is undecided, since the lowest states are too close to rank with confidence.", "The ground state's Fermi level lies less than 0.1 eV above a gap of about 0.7 eV, with 1 electron between them for every 15 atoms, and less than 0.1 eV below a gap of about 0.4 eV, with 2 holes between them for every 15 atoms."]}, "run_times": {"this_property": ["Our DFT code, r²SCAN+rVV10 single point with Bader charges (15 atoms, 6×6×6 k-mesh, spin-polarised): 3.7 min on 16 vCPUs (Intel Xeon)."]}}